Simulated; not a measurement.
{"formula": "Fe2Pt8Ga", "space_group": "C2/m", "property": "Bader charges", "method": {"name": "r²SCAN, with Bader's analysis of the density", "program": "our DFT code", "known_error": "In our tests on over 100 crystals, our DFT code's and VASP's mean charges of an element differed by 0.01 e in the median, and by about 0.3 e at most, in perchlorates, where our DFT code's match a calculation with all the electrons."}, "notes": ["Sites are numbered by element in the order of the structure's list, and are given only where an element's atoms differ by 0.05 e or more.", "A Bader charge is not an oxidation state: in a salt it's usually smaller, and in an alloy it also counts how the atoms share the space.", "Our own script averages the atoms' charges, and gives any maximum of the density on a bond between two like atoms of a non-metal or metalloid to those atoms.", "Electrons between the atoms, as in an electride, count as an atom's unless the density has a maximum there.", "The values leave out spin–orbit coupling.", "The remaining notes are on the crystal's structure and ground state.", "r²SCAN puts the magnetic metals Cr, Fe and Co too low in energy beside many of their compounds, so one that has been made can seem unstable, most of all where that element is among its competing phases.", "r²SCAN can give a metal moments that are too large, or that the real one lacks, and can choose the wrong order."], "values": {"mean_charges_e": {"Fe": 0.97, "Pt": -0.36, "Ga": 0.94}, "charges_of_unlike_sites_e": {"Pt1": -0.37, "Pt2": -0.36, "Pt3": -0.4, "Pt4": -0.31}, "mean_basin_volumes_Å3": {"Fe": 9.5, "Pt": 16.6, "Ga": 10.6}}, "structure": {"cell": {"a": 13.838, "b": 3.969, "c": 6.134, "beta": 105.09}, "sites": [["Fe", "4i", 0.2764, 0, 0.352], ["Pt", "4i", 0.0978, 0, 0.4596], ["Pt", "4i", 0.1787, 0, 0.923], ["Pt", "4i", 0.3524, 0, 0.7922], ["Pt", "4i", 0.455, 0, 0.2676], ["Ga", "2a", 0, 0, 0]], "relaxed_in": "r²SCAN", "starting_structure": "a calculated one from the Alexandria database"}, "ground_state": {"method": "r²SCAN", "program": "our DFT code", "energy_above_hull_meV_per_atom": 70, "magnetic_order": "ferromagnetic"}, "run_times": {"this_property": ["Our DFT code, r²SCAN single point with Bader charges (11 atoms, 640 k-points, spin-polarised): 45 s on 16 vCPUs (AMD EPYC)."]}}